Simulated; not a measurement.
{"title": "Dissociative adsorption, on bare monoclinic ZrO₂(-111): Ti(OiPr)₄ dissociates at its bond to OiPr", "sort": "dissociative adsorption", "process": "Steps of this sort occur in chemical vapour and atomic layer deposition. These molecules and this surface are one of many combinations that were calculated for comparison, and need not be a working process.", "equation": "Ti(OiPr)₄ → Ti(OiPr)₃* + OiPr*", "notation": "A star marks what is bound to the surface. OiPr is isopropoxo.", "surface": "bare monoclinic ZrO₂(-111)", "molecules": ["Ti(OiPr)₄, tetraisopropoxotitanium (TTIP)"], "series": [{"series": "on several surfaces: Ti(OiPr)₄ dissociates at its bond to OiPr", "what_changes": "the surface", "here": "bare monoclinic ZrO₂(-111)"}, {"series": "on bare monoclinic ZrO₂(-111): TiL₄ dissociates at its bond to L", "what_changes": "the ligand L", "here": "OiPr"}], "method": {"slab": "The slab was cut from the bulk crystal, with 3 trilayers, of which the lowest is held. Its back is bare and relaxed. The cell has r²SCAN+rVV10's own lattice constants. For this record DFT relaxed all but the 36 held atoms of the slab's 108 (Zr₃₆O₇₂), in a periodic cell of 11.97 by 12.18 Å at 114° (1.33 nm²) that is 30 Å high. Any DFT that went into making the slab beforehand, as for its lattice constants, was done in our DFT code, another plane-wave PAW code.", "dft": "Plane-wave PAW DFT in VASP 6.6.1, with a cutoff of 500 eV, the Γ point alone, Gaussian smearing of 0.01 eV and a dipole correction. Each gas is one molecule in a box, at the same cutoff. The PAW datasets are VASP's C_GW_new, H_GW, O_GW_new, Ti_sv_GW and Zr_sv_GW, whose projectors are applied in real space on slabs. Structures were converged on r²SCAN+rVV10's own forces, to 0.03 eV/Å unless a doubt says otherwise, by our optimiser, in which a learned potential only chooses the next point. Each energy is then a single point from a fresh start, with its total moment held at a whole number. Where a closed shell on a slab had orbitals that polarise easily, or a narrow gap, a start with opposed moments was tried too, and a triplet if that won, if the gap was narrow or, in r²SCAN+rVV10, if one atom had filled and empty levels close together. A molecule with a small gap was tried at other total moments. Other methods began from r²SCAN+rVV10's moments, and on a slab kept an open shell's total. The lowest state is given, and that search can miss a lower one. The values in HSE06-D3(BJ), rev-vdW-DF2 and RPBE are such single points on r²SCAN+rVV10's structures, and not those methods' own minima or saddles. RPBE has no dispersion term, so can put a state that dispersion binds, as it does a large adsorbed molecule, far too high. The values on a finer k-mesh are single points on the same structures. Short launches in RPBE start each run, seed its spins, and print the charges of r²SCAN+rVV10's orbitals, which they then hold still. Their energies and forces, of which VASP can warn, aren't used.", "search": "Paths were searched with the potential PET-MAD (PET-MAD-S 1.6, learned from r²SCAN without spin), with D3(BJ) added. From 16 choices of reacting atoms it relaxed 274 poses with the bonds half made, tried to climb from 39 of them to saddles, and drove the bonds from 20 other starts, and found 15 paths, repeats included. The choices were of these sorts: with the molecule's Ti brought to an O atom bonded to two Zr, and its O to a Zr atom bonded to six O, across the bond between those; with the molecule's Ti brought to an O atom bonded to two Zr, and its O to a Zr atom bonded to six O; with the molecule's Ti brought to an O atom bonded to three Zr, and its O to a Zr atom bonded to six O, across the bond between those; with the molecule's Ti brought to an O atom bonded to three Zr, and its O to a Zr atom bonded to six O; with the molecule's Ti brought to an O atom bonded to four Zr, and its O to a Zr atom bonded to six O; with the molecule's Ti brought to an O atom bonded to four Zr, and its O to a Zr atom bonded to six O, across the bond between those. A second learned potential made 190 further searches for saddles and relaxed 200 poses of the adsorbed gas. The path that is given began as the second potential's proposal. 7 of the lowest paths were then tried in DFT. The record gives one that runs downhill from the gas if there is one, and otherwise the lowest, preferring those without side reactions. Each saddle has a negative curvature in DFT, and was followed down on both sides. A lower path, or another reaction altogether, may exist. Any barrier between the gas and the path's start wasn't searched for in DFT.", "zero_point_terms": "They are harmonic, from the vibrations of 18 atoms at and around the reacting bonds, with all the others held. Each is for r²SCAN+rVV10's own states, and needn't suit a method whose value is between others. None is given for a value whose free molecule isn't wholly among those atoms. DFT's are from central differences of 0.03 Å, which soften the turning of an X–H, so that a free H₂'s or HF's reads up to about 200i cm⁻¹. "}, "known_errors": ["This sort of step missed our check against measurements. Against 2 measured activation energies of water's and methanol's sticking on Si(001), with zero-point terms added, r²SCAN+rVV10 was off by 0.45 eV on average (123% of their mean size), and too low in each. On the same structures the error was 0.27 eV (74%) in HSE06-D3(BJ), 0.33 eV (92%) in rev-vdW-DF2, 0.15 eV (40%) in RPBE. An apparent activation energy of sticking is only a rough measure of the saddle's energy from the gas. No precursor was checked. These checks, and any counts of repeated searches, are from calculations in our DFT code, another code. On our DFT code's structures for 81 cases, VASP's barriers and energies differed from that code's by a mean 0.016 eV in r²SCAN+rVV10 (1.4% of their mean size), by 0.009 eV or less in HSE06-D3(BJ) and RPBE (under 1%), and by 0.031 eV in rev-vdW-DF2 (3%). In the 38 quickest of 64 cases that were repeated whole, r²SCAN+rVV10's values differed by a median 0.013 eV (1%). But three of those searches ended with another path or site, and had values up to fourfold, or 1.5 eV, apart.", "In 97 random steps of this kind, searched with one potential, a second search with twice the tries found a path more than 0.1 eV lower, or one with no barrier, in 16, where barriers averaged 0.9 eV. Three slower ones hadn't ended, and neither search can find a mechanism that wasn't among its routes.", "In our DFT code, a finer k-mesh moved barriers and reaction energies by under 0.01 eV on average (under 1%), and by 0.17 eV at most.", "Energies are electronic ones, extrapolated to no smearing, with no zero-point, thermal or entropy terms and no spin–orbit coupling. They hold for this slab and coverage, and the slab's size wasn't varied for this case."], "doubts": ["Some of these results are doubtful; see the notes after them."], "reacting_bonds": {"site_and_mechanism": "with the molecule's Ti brought to an O atom bonded to three Zr, and its O to a Zr atom bonded to six O", "bonds_to_form": ["Ti109–O86", "O124–Zr97"], "bonds_to_break": ["Ti109–O124"]}, "outcome": "One saddle was found on the path.", "values": [{"quantity": "barrier, for a later part of the step", "definition": "The energy of the saddle less that of the adsorbed complex. The path itself starts 0.51 eV above the latter, and no barrier between those two was calculated.", "eV": {"r²SCAN+rVV10": 0.55, "HSE06-D3(BJ)": 0.56, "rev-vdW-DF2": 0.54, "RPBE": 0.69, "r²SCAN+rVV10 on a finer k-mesh": 0.54}, "agreement": "The slab's 3 methods with dispersion span 0.02 eV, or 4% of r²SCAN+rVV10's value.", "zero_point_term_to_add_eV": {"r²SCAN+rVV10": -0.03}}, {"quantity": "saddle's energy from the gas, for a later part of the step", "definition": "The energy of the saddle less that of the reactants apart. It's negative where the saddle lies below the gas's level.", "eV": {"r²SCAN+rVV10": -3.3, "HSE06-D3(BJ)": -3.57, "rev-vdW-DF2": -2.78, "RPBE": 0.46, "r²SCAN+rVV10 on a finer k-mesh": -3.31}, "agreement": "The slab's 3 methods with dispersion agree on the sign, and span 0.79 eV, or 24% of r²SCAN+rVV10's value. RPBE, without dispersion, has the opposite sign to r²SCAN+rVV10."}, {"quantity": "reverse barrier, for a part of the step", "definition": "The energy of the saddle less that of the path's end.", "eV": {"r²SCAN+rVV10": 0.4, "HSE06-D3(BJ)": 0.47, "rev-vdW-DF2": 0.41, "RPBE": 0.5, "r²SCAN+rVV10 on a finer k-mesh": 0.39}, "agreement": "The slab's 3 methods with dispersion span 0.07 eV, or 17% of r²SCAN+rVV10's value.", "zero_point_term_to_add_eV": {"r²SCAN+rVV10": -0.02}}, {"quantity": "adsorption energy", "definition": "The energy of the adsorbed complex less that of the reactants apart. It's negative where the gas binds, before it reacts. Only places near the reacting sites were searched.", "eV": {"r²SCAN+rVV10": -3.85, "HSE06-D3(BJ)": -4.13, "rev-vdW-DF2": -3.33, "RPBE": -0.23, "r²SCAN+rVV10 on a finer k-mesh": -3.85}, "agreement": "The slab's 3 methods with dispersion agree on the sign, and span 0.80 eV, or 21% of r²SCAN+rVV10's value. RPBE, without dispersion, has the same sign as r²SCAN+rVV10."}, {"quantity": "reaction energy", "definition": "The energy of the path's end less that of the reactants apart. It's negative where the step releases energy. The product is the minimum in which this path ends, and may not be the lowest.", "eV": {"r²SCAN+rVV10": -3.7, "HSE06-D3(BJ)": -4.04, "rev-vdW-DF2": -3.2, "RPBE": -0.04, "r²SCAN+rVV10 on a finer k-mesh": -3.7}, "agreement": "The slab's 3 methods with dispersion agree on the sign, and span 0.84 eV, or 23% of r²SCAN+rVV10's value. RPBE, without dispersion, has the same sign as r²SCAN+rVV10."}, {"quantity": "reaction energy to the lowest product found", "definition": "The same equation's energy, to the lowest product of a separate search over sites and conformers, which a learned potential proposed and DFT relaxed. No path to that product was calculated. This case's series take this value. Its route or site, before it relaxed: with the molecule's Ti brought to an O atom bonded to three Zr, and its O to a Zr atom bonded to six O. In it O86 is bonded to Ti109, Zr83, Zr93 and Zr88; Zr97 is bonded to O113, O94, O73, O103, O76, O100 and O107; Ti109 is bonded to O135, O107, O124, O146 and O86; O113 is bonded to C111 and Zr97.", "eV": {"r²SCAN+rVV10": -3.79, "HSE06-D3(BJ)": -4.14, "rev-vdW-DF2": -3.27, "RPBE": -0.02, "r²SCAN+rVV10 on a finer k-mesh": -3.8}, "agreement": "The slab's 3 methods with dispersion agree on the sign, and span 0.87 eV, or 23% of r²SCAN+rVV10's value."}], "notes": ["In the potential, 2 of the 15 paths that were found reached the product with no saddle.", "No rate is given, since the barrier or the vibrations that were calculated don't support one.", "HSE06-D3(BJ)'s exact exchange is on VASP's coarser grid (PRECFOCK = Fast). "], "states": {"about": "All of these are r²SCAN+rVV10's, unless a key names another method. An atom's number is its place in the cell, and a bonded neighbour is any atom within about 1.3 times the sum of the covalent radii, which at a saddle can be a mere contact. Energies count from the surface before the step, with any arriving gas far away. An imaginary wavenumber is from DFT's curvature along a direction that the optimiser's model gave, so its size is roughly a lower limit. Stiff vibrations are the harmonic ones above 1300 cm⁻¹, of the atoms around the reacting bonds alone. A slab's gap and edges are those of the whole thin slab at its k-points, surface states and underside included, so they aren't the material's own. Where a molecule has no bound empty level, its LUMO is a state of its box. The dipole is the whole cell's, and is positive where its positive end is on top. Bader's charges are from VASP's smooth valence density, in basins that critic2 found, and in tests lay up to 0.23 e from those of our DFT code (about 6% of Si's, and 10% of H's). ", "in_order": [{"state": "the surface before the step", "is": "a minimum", "bonded_neighbours_Å": {"O86": "Zr83 2.09, Zr93 2.11, Zr88 2.15", "Zr97": "O107 1.98, O73 2.00, O94 2.13, O76 2.26, O103 2.27, O100 2.28"}, "bader_charges_e": {"O86": -1.34, "Zr97": 2.64}, "gap_eV": {"r²SCAN+rVV10": 4.16, "HSE06-D3(BJ)": 5.25}, "band_edges_from_the_vacuum_eV": {"r²SCAN+rVV10": {"highest_filled": -6.88, "lowest_empty": -2.72}, "HSE06-D3(BJ)": {"highest_filled": -7.57, "lowest_empty": -2.32}}, "dipole_e_Å": 0.0}, {"state": "the arriving gas", "is": "a molecule of TiC₁₂H₂₈O₄", "lengths_Å": {"Ti109–O124": 1.8}, "stiff_vibrations_per_cm": [1301, 1337, 2972], "bonded_neighbours_Å": {"Ti109": "O113 1.79, O124 1.80, O135 1.81, O146 1.81", "O124": "C122 1.41, Ti109 1.80"}, "bader_charges_e": {"Ti109": 2.23, "O124": -1.16}, "homo_lumo_gap_eV": {"r²SCAN+rVV10": 4.68, "HSE06-D3(BJ)": 5.95}}, {"state": "the adsorbed complex", "is": "a minimum off the path, the lowest that was found with the gas whole, which may lie at another site", "energy_eV": -3.85, "lengths_Å": {"Ti109–O124": 1.87, "Ti109–O101": 1.95, "O146–Zr88": 2.25}, "stiff_vibrations_per_cm": [1381, 2993], "bonded_neighbours_Å": {"Zr88": "O96 2.05, O77 2.13, O86 2.14, O79 2.15, O67 2.18, O101 2.21, O146 2.25", "O101": "Ti109 1.95, Zr88 2.21, Zr91 2.27, Zr98 2.35", "Ti109": "O135 1.80, O124 1.87, O146 1.94, O113 1.95, O101 1.95", "O124": "C122 1.45, Ti109 1.87, Zr98 2.31", "O146": "C144 1.44, Ti109 1.94, Zr88 2.25"}, "bader_charges_e": {"Zr88": 2.68, "O101": -1.32, "Ti109": 2.28, "O124": -1.18, "O146": -1.21, "sum over the atoms from the gas": -0.06}, "gap_eV": {"r²SCAN+rVV10": 3.34, "HSE06-D3(BJ)": 4.53}, "dipole_e_Å": 1.05, "other_bonds_since_the_reactants": "Zr88–O146, Zr91–O113, Zr98–O124 and O101–Ti109 formed"}, {"state": "the path's start", "is": "a minimum", "energy_eV": -3.34, "lengths_Å": {"Ti109–O86": 3.02, "O124–Zr97": 2.16, "Ti109–O124": 2.22}, "other_bonds_since_the_reactants": "Zr93–O135 and O107–Ti109 formed"}, {"state": "the saddle", "is": "a saddle", "energy_eV": -3.3, "lengths_Å": {"Ti109–O86": 2.68, "O124–Zr97": 2.08, "Ti109–O124": 2.58}, "angles_deg": {"O124–Ti109–O86": 108, "Ti109–O124–Zr97": 94}, "stiff_vibrations_per_cm": [1311, 1359, 2960], "bonded_neighbours_Å": {"O86": "Zr83 2.10, Zr93 2.12, Zr88 2.17", "Zr97": "O124 2.08, O94 2.13, O73 2.14, O76 2.21, O103 2.21, O100 2.24, O107 2.28", "Ti109": "O113 1.78, O107 1.82, O146 1.90, O135 1.93", "O124": "C122 1.41, Zr97 2.08"}, "bader_charges_e": {"O86": -1.34, "Zr97": 2.7, "Ti109": 2.26, "O124": -1.23, "sum over the atoms from the gas": -0.15}, "gap_eV": {"r²SCAN+rVV10": 3.46, "HSE06-D3(BJ)": 4.72}, "dipole_e_Å": 0.67, "other_bonds_since_the_reactants": "Zr93–O135 and O107–Ti109 formed"}, {"state": "the path's end", "is": "a minimum", "energy_eV": -3.7, "lengths_Å": {"Ti109–O86": 2.13, "O124–Zr97": 1.98, "Ti109–O124": 3.55}, "stiff_vibrations_per_cm": [1305, 1355, 2902], "bonded_neighbours_Å": {"O86": "Ti109 2.13, Zr83 2.16, Zr93 2.18, Zr88 2.19", "Zr97": "O124 1.98, O94 2.12, O103 2.21, O73 2.22, O76 2.24, O100 2.26, O107 2.34", "Ti109": "O113 1.79, O107 1.84, O135 1.88, O146 1.97, O86 2.13", "O124": "C122 1.41, Zr97 1.98"}, "bader_charges_e": {"O86": -1.34, "Zr97": 2.7, "Ti109": 2.26, "O124": -1.22, "sum over the atoms from the gas": -0.11}, "gap_eV": {"r²SCAN+rVV10": 3.16, "HSE06-D3(BJ)": 4.35}, "dipole_e_Å": 0.65, "other_bonds_since_the_reactants": "Zr88–O146, Zr93–O135 and O107–Ti109 formed"}]}, "structures": {"about": "Positions in Å of the reacting groups and the atoms that hold them, with the vacuum along +z. The slab is periodic in its plane, so two bonded atoms may be printed a cell apart. The minima and saddles are r²SCAN+rVV10's.", "the path's start": "O73 0.47 10.23 12.36; O76 -2.38 11.12 12.69; Zr83 2.19 9.19 13.23; O86 0.87 7.60 13.51; Zr88 2.02 5.78 13.41; Zr93 -1.15 7.01 13.74; O94 0.79 12.62 13.97; Zr97 -0.61 11.02 14.00; O100 -1.65 9.06 13.98; O103 -1.68 12.92 14.34; O107 1.14 9.96 14.86; Ti109 0.58 8.87 16.24; C110 1.43 10.37 20.05; C111 0.90 10.66 18.65; C112 1.72 11.70 17.91; O113 0.83 9.44 17.93; H114 0.84 9.59 20.53; H115 2.47 10.03 20.01; H116 1.39 11.27 20.66; H117 -0.13 11.03 18.75; H118 1.32 11.86 16.91; H119 1.69 12.65 18.45; H120 2.76 11.39 17.83; C121 -2.21 12.10 17.39; C122 -1.99 10.65 16.97; C123 -3.28 10.07 16.38; O124 -0.89 10.52 16.08; H125 -1.27 12.55 17.71; H126 -2.61 12.70 16.56; H127 -2.92 12.15 18.22; H128 -1.74 10.06 17.86; H129 -3.12 9.04 16.05; H130 -4.08 10.07 17.13; H131 -3.64 10.72 15.57; C132 -1.71 7.26 18.26; C133 -1.27 6.54 17.00; C134 -0.25 5.46 17.31; O135 -0.76 7.47 16.01; H136 -2.10 6.53 18.98; H137 -0.87 7.79 18.73; H138 -2.51 7.98 18.05; H139 -2.15 6.08 16.54; H140 0.59 5.88 17.85; H141 0.12 5.00 16.39; H142 -0.71 4.68 17.92; C143 3.21 6.33 17.78; C144 3.30 7.48 16.80; C145 3.88 8.73 17.43; O146 2.06 7.70 16.17; H147 4.21 6.10 18.18; H148 2.82 5.43 17.30; H149 2.56 6.60 18.62; H150 4.00 7.13 16.02; H151 4.92 8.54 17.72; H152 3.86 9.55 16.71; H153 3.32 9.00 18.32", "the saddle": "O73 0.47 10.20 12.37; O76 -2.37 11.11 12.70; Zr83 2.21 9.19 13.20; O86 0.86 7.62 13.59; Zr88 2.02 5.80 13.45; Zr93 -1.17 7.00 13.73; O94 0.80 12.60 13.97; Zr97 -0.61 11.01 14.03; O100 -1.67 9.04 14.00; O103 -1.68 12.92 14.34; O107 1.19 9.91 14.88; Ti109 0.74 8.61 16.08; C110 1.55 10.07 19.90; C111 1.05 10.41 18.50; C112 1.90 11.44 17.79; O113 0.97 9.20 17.74; H114 0.94 9.29 20.35; H115 2.59 9.74 19.88; H116 1.49 10.96 20.53; H117 0.03 10.79 18.58; H118 1.50 11.64 16.80; H119 1.90 12.37 18.37; H120 2.94 11.10 17.70; C121 -2.13 12.17 17.43; C122 -1.98 10.73 16.96; C123 -3.29 10.20 16.39; O124 -0.90 10.60 16.05; H125 -1.17 12.56 17.78; H126 -2.49 12.81 16.62; H127 -2.85 12.22 18.26; H128 -1.73 10.11 17.83; H129 -3.17 9.16 16.05; H130 -4.08 10.22 17.14; H131 -3.64 10.85 15.58; C132 -1.73 7.31 18.22; C133 -1.38 6.53 16.97; C134 -0.50 5.34 17.28; O135 -0.73 7.38 15.97; H136 -2.20 6.64 18.94; H137 -0.84 7.74 18.68; H138 -2.44 8.11 18.00; H139 -2.30 6.18 16.49; H140 0.36 5.64 17.88; H141 -0.12 4.86 16.37; H142 -1.07 4.59 17.85; C143 3.06 6.03 17.73; C144 3.36 7.13 16.73; C145 3.96 8.36 17.38; O146 2.20 7.41 15.93; H147 3.98 5.74 18.24; H148 2.64 5.16 17.24; H149 2.35 6.40 18.48; H150 4.10 6.69 16.04; H151 4.95 8.11 17.76; H152 4.05 9.17 16.66; H153 3.34 8.69 18.22", "the path's end": "O73 0.44 10.11 12.39; O76 -2.39 11.08 12.71; Zr83 2.19 9.21 13.19; O86 0.86 7.60 13.75; Zr88 2.04 5.76 13.51; Zr93 -1.22 6.97 13.72; O94 0.81 12.54 13.94; Zr97 -0.64 11.00 14.11; O100 -1.76 9.04 14.16; O103 -1.69 12.95 14.28; O107 1.14 9.75 14.95; Ti109 0.95 8.12 15.81; C110 2.11 9.32 19.63; C111 1.83 9.79 18.22; C112 3.02 10.47 17.57; O113 1.40 8.67 17.44; H114 1.23 8.83 20.06; H115 2.94 8.61 19.64; H116 2.37 10.17 20.27; H117 0.98 10.50 18.23; H118 2.77 10.76 16.54; H119 3.30 11.36 18.14; H120 3.88 9.79 17.54; C121 -0.24 13.00 17.23; C122 -1.22 11.83 17.20; C123 -2.66 12.29 17.35; O124 -1.06 11.04 16.05; H125 0.78 12.66 17.01; H126 -0.53 13.75 16.49; H127 -0.25 13.49 18.21; H128 -0.98 11.19 18.07; H129 -3.34 11.43 17.32; H130 -2.80 12.80 18.31; H131 -2.94 12.98 16.55; C132 -1.89 8.41 17.74; C133 -1.88 7.22 16.80; C134 -1.94 5.89 17.52; O135 -0.71 7.26 15.94; H136 -2.82 8.41 18.32; H137 -1.04 8.35 18.43; H138 -1.81 9.33 17.16; H139 -2.76 7.29 16.13; H140 -1.14 5.83 18.27; H141 -1.84 5.07 16.82; H142 -2.90 5.80 18.03; C143 1.64 5.41 17.70; C144 2.72 5.77 16.69; C145 3.92 6.46 17.30; O146 2.17 6.59 15.62; H147 2.05 4.70 18.42; H148 0.80 4.94 17.19; H149 1.29 6.29 18.24; H150 3.06 4.85 16.21; H151 4.29 5.89 18.16; H152 4.75 6.52 16.59; H153 3.66 7.46 17.65"}, "notes_on_the_results": {"doubts": ["The path's start lies 0.51 eV above the adsorbed complex. No path up to it was converged, so a higher saddle may lie there. Or a much easier way may start from that complex.", "At the path's start Ti109–O124 lengthened by over a fifth already. No saddle was located for that, and one may lie higher."]}, "run_times": ["search for the step's paths with the learned potential PET-MAD and D3(BJ) (153 atoms): 11,263 s on 16 vCPUs (AMD EPYC).", "first guesses at the step's saddles with the learned potential PET-MAD and D3(BJ) (153 atoms): 819 s on 16 vCPUs (AMD EPYC).", "searches for saddles and their ends with a learned potential, and not DFT, 3 runs (153 atoms): 37 to 431 s each on one shared H100.", "turning groups about their bonds, with no energies: 4 s on 4 vCPUs (Intel Xeon).", "relaxations with a learned potential, and not DFT, 2 runs (153 atoms): 73 to 93 s each on one shared H100.", "checks of the proposed structures with the learned potential PET-MAD and D3(BJ), 2 runs (153 atoms): 55 to 729 s each on 8 vCPUs (AMD EPYC).", "r²SCAN+rVV10 relaxation in VASP, with the learned potential PET-MAD choosing the steps, 9 runs (108 to 153 atoms): 649 to 1,032 s each on 32 vCPUs (AMD EPYC, Intel Xeon).", "r²SCAN+rVV10 single point in VASP, after a rough start in RPBE, 17 runs (108 to 153 atoms): 396 to 4,846 s each on 32 vCPUs (AMD EPYC, Intel Xeon).", "r²SCAN+rVV10 relaxation of a molecule in VASP, with the learned potential PET-MAD choosing the steps, 2 runs (45 atoms): 1,123 to 8,693 s each on 8 vCPUs (AMD EPYC).", "r²SCAN+rVV10 single point of a molecule in VASP, after a rough start in RPBE, 2 runs (45 atoms): 457 to 756 s each on 8 vCPUs (AMD EPYC, Intel Xeon).", "r²SCAN+rVV10 search for saddles and their ends in VASP, with the learned potential PET-MAD choosing the steps (153 atoms): 36,302 s on 32 vCPUs (AMD EPYC).", "search for the lowest product with the learned potential PET-MAD and D3(BJ) (153 atoms): 1,131 s on 16 vCPUs (Intel Xeon).", "rev-vdW-DF2 single point in VASP, after a rough start in RPBE, 5 runs (108 to 153 atoms): 370 to 492 s each on 16 vCPUs (AMD EPYC, Intel Xeon).", "RPBE single point in VASP, after a rough start in RPBE, 5 runs (108 to 153 atoms): 243 to 434 s each on 16 vCPUs (AMD EPYC, Intel Xeon).", "HSE06-D3(BJ) single point in VASP, after a rough start in RPBE, 5 runs (108 to 153 atoms): 1,522 to 2,865 s each on 32 vCPUs (AMD EPYC, Intel Xeon).", "rev-vdW-DF2 single point of a molecule in VASP, after a rough start in RPBE (45 atoms): 410 s on 8 vCPUs (Intel Xeon).", "RPBE single point of a molecule in VASP, after a rough start in RPBE (45 atoms): 254 s on 8 vCPUs (AMD EPYC).", "HSE06-D3(BJ) single point of a molecule in VASP, after a rough start in RPBE (45 atoms): 350 s on 8 vCPUs (AMD EPYC).", "r²SCAN+rVV10 force constants by finite differences in VASP, 4 runs (108 to 153 atoms): 9,272 to 19,483 s each on 32 vCPUs (AMD EPYC, Intel Xeon).", "r²SCAN+rVV10 force constants by finite differences in VASP (45 atoms): 22,636 s on 8 vCPUs (AMD EPYC)."]}